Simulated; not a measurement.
{"series": "The Σ33 (441)[1-10] symmetric tilt boundary in bcc crystals", "what_changes": "the crystal", "about": "These values are gathered from the members' own records, and the series may have further members that aren't given here. A pair of members is compared in the methods that have both. The methods disagree on it if two put it in opposite orders, each by more than any stated margin, and it's otherwise too close to tell if one is within that margin. Signs are counted likewise. A percentage is null where the mean size is within the margin. Agreement between methods doesn't show that they're right.", "quantities": [{"quantity": "the boundary's energy, in J/m²", "methods_and_checks": ["DFT at 0 K in the DFT code, on the lowest form that a search with potentials found, but for any that was set aside. r²SCAN relaxed it, and PBEsol and RPBE are single points, scaled to their own bulk volumes. The parted faces keep the boundary's repeat, with no larger reconstruction, and may keep part of the boundary. This sort missed its lab check, of clean boundaries in metals. The median of three of our higher-energy boundaries stood for a polycrystal. The energies were measured hot, and ours are at 0 K. Works of separation are unchecked."], "members": [{"member": "Mo", "r²SCAN": 1.996, "PBEsol": 1.948, "RPBE": 1.787}, {"member": "Ta", "note": "The grains are distorted even in their middles (an atom's neighbours lie up to 0.22 Å from their places), so the two boundaries interact. ", "r²SCAN": 1.294, "PBEsol": 1.331, "RPBE": 1.207}, {"member": "W", "r²SCAN": 2.606, "PBEsol": 2.496, "RPBE": 2.327}], "agreement": {"margin": 0.02, "all methods": {"on_each_member's_sign": {"agree": 3, "disagree": 0}, "on_each_pair's_order": {"agree": 3, "disagree": 0}}, "PBEsol against r²SCAN": {"on_each_member's_sign": {"agree": 3, "disagree": 0}, "on_each_pair's_order": {"agree": 3, "disagree": 0}, "mean_difference": -0.0403, "mean_absolute_difference_as_percent_of_the_mean_size": 3.3, "mean_absolute_difference_in_changes_between_members_as_percent_of_their_mean_size": 11.2}, "RPBE against r²SCAN": {"on_each_member's_sign": {"agree": 3, "disagree": 0}, "on_each_pair's_order": {"agree": 3, "disagree": 0}, "mean_difference": -0.192, "mean_absolute_difference_as_percent_of_the_mean_size": 9.8, "mean_absolute_difference_in_changes_between_members_as_percent_of_their_mean_size": 14.6}}}, {"quantity": "the work of separation, in J/m²", "methods_and_checks": ["DFT at 0 K in the DFT code, on the lowest form that a search with potentials found, but for any that was set aside. r²SCAN relaxed it, and PBEsol and RPBE are single points, scaled to their own bulk volumes. The parted faces keep the boundary's repeat, with no larger reconstruction, and may keep part of the boundary. This sort missed its lab check, of clean boundaries in metals. The median of three of our higher-energy boundaries stood for a polycrystal. The energies were measured hot, and ours are at 0 K. Works of separation are unchecked."], "members": [{"member": "Mo", "r²SCAN": 4.45, "PBEsol": 4.73, "RPBE": 3.84}, {"member": "Ta", "note": "The grains are distorted even in their middles (an atom's neighbours lie up to 0.22 Å from their places), so the two boundaries interact. ", "r²SCAN": 4.25, "PBEsol": 4.29, "RPBE": 3.62}, {"member": "W", "r²SCAN": 4.96, "PBEsol": 5.15, "RPBE": 4.3}], "agreement": {"margin": 0.04, "all methods": {"on_each_member's_sign": {"agree": 3, "disagree": 0}, "on_each_pair's_order": {"agree": 3, "disagree": 0}}, "PBEsol against r²SCAN": {"on_each_member's_sign": {"agree": 3, "disagree": 0}, "on_each_pair's_order": {"agree": 3, "disagree": 0}, "mean_difference": 0.17, "mean_absolute_difference_as_percent_of_the_mean_size": 3.7, "mean_absolute_difference_in_changes_between_members_as_percent_of_their_mean_size": 33.8}, "RPBE against r²SCAN": {"on_each_member's_sign": {"agree": 3, "disagree": 0}, "on_each_pair's_order": {"agree": 3, "disagree": 0}, "mean_difference": -0.633, "mean_absolute_difference_as_percent_of_the_mean_size": 13.9, "mean_absolute_difference_in_changes_between_members_as_percent_of_their_mean_size": 7.0}}}, {"quantity": "the excess volume, in Å³/Å²", "methods_and_checks": ["DFT at 0 K in the DFT code, on the lowest form that a search with potentials found, but for any that was set aside. r²SCAN relaxed it, and PBEsol and RPBE are single points, scaled to their own bulk volumes. The parted faces keep the boundary's repeat, with no larger reconstruction, and may keep part of the boundary. This sort missed its lab check, of clean boundaries in metals. The median of three of our higher-energy boundaries stood for a polycrystal. The energies were measured hot, and ours are at 0 K. Works of separation are unchecked."], "members": [{"member": "Mo", "r²SCAN": 0.25}, {"member": "Ta", "note": "The grains are distorted even in their middles (an atom's neighbours lie up to 0.22 Å from their places), so the two boundaries interact. ", "r²SCAN": 0.1}, {"member": "W", "r²SCAN": 0.3}]}]}